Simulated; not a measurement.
{"formula": "BeH2", "space_group": "Ibam", "property": "the elastic constants, and the bulk, shear and Young's moduli", "method": {"name": "small strains, starting from the crystal as relaxed in PBE", "program": "our DFT code", "run_in": "PBE", "as_run": ["Our DFT code strained the relaxed crystal, in PBE."], "by_quantity": ["bulk modulus: PBE, Hill's mean"], "in_general": "The cell is strained slightly along each independent direction, its atoms are relaxed, and the elastic constants are read from the stresses, in the ground state's own method and magnetic order. The moduli are Hill's means for a dense polycrystal at 0 K. They say how a perfect crystal gives at first, and nothing of when it yields or breaks. Our DFT code, VASP or ABINIT gives the forces and stresses, and our own scripts fit the constants to them. Outside our DFT code they also relax the atoms, and they correct VASP's stress for its cutoff."}, "notes": ["Our DFT code strained the relaxed crystal, in PBE."], "values": {"bulk_modulus_in_GPa": 23, "shear_modulus_in_GPa": 24, "Young's_modulus_in_GPa": 54}, "structure": {"cell": {"a": 4.147, "b": 8.968, "c": 7.649}, "sites": [["Be", "4a", 0, 0, 0.25], ["Be", "8j", 0.1189, 0.1678, 0], ["H", "8j", 0.2243, 0.8107, 0], ["H", "16k", 0.2244, 0.0883, 0.1521]], "relaxed_in": "PBE", "starting_structure": "a measured one from the Crystallography Open Database"}, "notes_on_the_results": {"notes": ["Elastic constants in GPa (atoms relaxed under strains of about 1%, x along a and y in the plane of a and b): C₁₁ = 41.9, C₁₂ = −0.4, C₁₃ = 1.5, C₂₂ = 66.6, C₂₃ = 10.5, C₃₃ = 88.2, C₄₄ = 31.2, C₅₅ = 14.0, C₆₆ = 22.6.", "A polycrystal, by Hill's mean: bulk modulus 22.9 GPa, shear modulus 24.4 GPa, Young's modulus 54.1 GPa, Poisson's ratio 0.11."]}, "run_times": {"this_calculation": ["Our DFT code, PBE relaxation in a fixed cell for the elastic constants, 6 runs (18 atoms, 144 k-points): from 6 s (5 steps) to 14 s (4 steps) on 16 vCPUs, summing to 66 s.", "Our DFT code, PBE relaxation in a fixed cell for the elastic constants (18 atoms, 144 k-points, 3 steps): 5 s on 4 vCPUs (AMD EPYC).", "Together these used 18 vCPU-minutes."]}}